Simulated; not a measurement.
{"formula": "ScZn4Ga2", "space_group": "Cmmm", "property": "relaxed structure and formation energy", "method": {"name": "r²SCAN", "program": "dft", "known_error": "On alloys and other crystals with few anions or none in our tests, it missed measured formation enthalpies by 0.05 eV per atom and volumes by 1.5% on average. Its competing phases and elements may have used any of our builds. Put on one zero, their energies agreed within 0.13 meV per atom in nine of ten, but about one magnetic run in fifty ended in another state."}, "notes": ["A learned potential took the relaxation's first steps, and DFT finished it. No distortion of lower symmetry was looked for, except any that an order of spins or orbitals brings, so the crystal may be unstable against one.", "The hull is built from a list of measured and predicted phases of these elements, in the same method. Most of those were relaxed by a learned potential and then loosely by DFT, which in a few left the potential's cell as it was.", "In our tests the cohesive energies of 22 transition metals missed by 0.4 eV per atom on average, and a compound carries its elements' errors in proportion.", "The states at the Fermi level are averaged over about 0.1 eV.", "A label such as Zn1 counts that element's sites, in the structure's order.", "The formation energy is relative to hcp Sc (ferromagnetic in r²SCAN, unlike the real metal; the moments lower that metal by about 40 meV per Sc atom), hcp Zn and α-Ga.", "Our list of phases has no other structure of this formula, so none was compared."], "structure": {"cell": {"a": 3.948, "b": 14.682, "c": 3.885}, "sites": [["Sc", "2a", 0, 0, 0], ["Zn", "4i", 0, 0.3102, 0], ["Zn", "4j", 0, 0.1846, 0.5], ["Ga", "4j", 0, 0.4196, 0.5]], "relaxed_in": "r²SCAN", "before_relaxation": {"source": "a calculated one from the Alexandria database", "space_group": "Cmmm", "cell": {"a": 3.997, "b": 14.798, "c": 3.95}, "sites": [["Sc", "2a", 0, 0, 0], ["Zn", "4i", 0, 0.311, 0], ["Zn", "4j", 0, 0.1847, 0.5], ["Ga", "4j", 0, 0.4194, 0.5]]}}, "values": {"formation_energy_eV_per_atom": -0.234, "energy_above_hull_meV_per_atom": 64, "cohesive_energy_eV_per_atom": 2.46, "band_gap_eV": 0.0, "states_at_fermi_level_per_eV_per_atom": 0.29, "unenhanced_sommerfeld_coefficient_mJ_per_K2_per_mol_of_atoms": 0.69, "density_g_per_cm3": 6.58, "volume_Å3_per_atom": 16.09, "magnetic_order": "none", "dimensions_of_bonding": 3, "is_polar": false, "nearest_neighbours_Å": {"Ga–Ga": 2.36, "Zn–Ga": 2.5, "Sc–Ga": 3.01}, "neighbours": {"Sc": "8 Ga at 3.01 Å and 8 Zn (4 at 3.33 and 4 at 3.41 Å)", "Zn1": "2 Ga at 2.52 Å, 8 Zn (2 at 2.65, 2 at 2.68 and 4 at 2.77 Å) and 2 Sc at 3.41 Å", "Zn2": "2 Ga at 2.50 Å, 8 Zn (2 at 2.68, 2 at 2.75 and 4 at 2.77 Å) and 2 Sc at 3.33 Å", "Ga": "1 Ga at 2.36 Å, 4 Zn (2 at 2.50 and 2 at 2.52 Å) and 4 Sc at 3.01 Å"}, "shortest_distances_of_other_pairs_Å": {"Sc–Sc": 3.89}, "lowest_mixture_of_other_formulas": [{"formula": "ScZn12", "space_group": "I4/mmm", "share_of_atoms": 0.565, "formation_energy_eV_per_atom": -0.163, "structure_is_from": "the Materials Project"}, {"formula": "Sc2ZnGa5", "space_group": "Pbam", "share_of_atoms": 0.398, "formation_energy_eV_per_atom": -0.519, "structure_is_from": "Alexandria"}, {"formula": "Ga", "share_of_atoms": 0.037}], "energy_above_that_mixture_meV_per_atom": 64}, "notes_on_the_results": {"notes": ["No lower state came from starting with parallel or opposed spins."]}, "run_times": {"relaxation_and_ground_state": ["The learned potential PET-MAD, first guess at the structure, which DFT may not use (7 atoms): 14 s on 4 vCPUs (AMD EPYC).", "r²SCAN single point, 9 runs (7 atoms): from 6 s (384 k-points, light settings) to 16 s (800 k-points) on 4 vCPUs (AMD EPYC), summing to 92 s.", "r²SCAN single point, 4 runs (14 atoms, spin-polarised, light settings): from 7 s to 10 s (both of those: 160 k-points) on 16 vCPUs (AMD EPYC), summing to 36 s.", "r²SCAN relaxation, 2 runs (7 atoms, 4 steps): 8 s (336 k-points) and 10 s (800 k-points) on 16 vCPUs (AMD EPYC).", "r²SCAN single point with band energies (7 atoms, 400 k-points, bands at 302 k-points): 8 s on 16 vCPUs (AMD EPYC).", "Together these used 24 vCPU-minutes."]}}